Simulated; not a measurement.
{"formula": "CsAgCu2Cl4", "space_group": "I222", "property": "spin–orbit splittings at the band edges", "method": {"name": "r²SCAN with spin–orbit coupling", "program": "dft", "known_error": "In our tests on 11 semiconductors with no atom heavier than tellurium, r²SCAN's split-off energies were typically 5% under the measured ones (in Carrier and Wei, arXiv:cond-mat/0403409), while its gaps are usually too narrow, and its spin splittings have had only one test against measurement (Sakano et al., arXiv:1205.3005)."}, "notes": ["The bands, and so the gap, were made self-consistent with spin–orbit coupling, with no atom moved.", "Coordinates of k are in the reciprocal axes of the conventional cell.", "The remaining notes are on the crystal's structure and ground state.", "r²SCAN binds monovalent Cu in halides too weakly against divalent Cu and the metal, by 0.3 to 0.5 eV for each Cu atom in our tests against measurement. So it makes the real CuCl, CuBr and CuI unstable, and halides with less Cu too stable.", "r²SCAN+rVV10 puts Cu's and Ag's filled d levels too high, so such a compound's gap is typically 1 to 2 eV too narrow, and can close."], "values": {"r²SCAN_gap_without_the_coupling_eV": 2.39, "r²SCAN_gap_with_the_coupling_eV": 2.38, "valence_top_at": "near k = (0.03, 0, 1)", "conduction_bottom_at": "Γ", "valence_spin_splitting_meV": 2, "valence_spin_splitting_coefficient_α_eV_Å": "under 0.05", "conduction_spin_splitting_meV": 0, "conduction_spin_splitting_coefficient_α_eV_Å": "under 0.05"}, "structure": {"cell": {"a": 6.465, "b": 8.04, "c": 8.448}, "sites": [["Cs", "2a", 0, 0, 0], ["Ag", "2c", 0, 0, 0.5], ["Cu", "4j", 0, 0.5, 0.154], ["Cl", "8k", 0.2484, 0.3287, 0.823]], "relaxed_in": "r²SCAN+rVV10", "starting_structure": "a calculated one from the Alexandria database"}, "ground_state": {"method": "r²SCAN+rVV10", "program": "dft", "energy_above_hull_meV_per_atom": 60, "magnetic_order": "none"}, "notes_on_the_results": {"notes": ["Without the coupling, neither edge is a threefold level that lies clear of the other bands, so no split-off energy is given.", "Spins at the valence edge: the band's two branches lie 1.5 meV apart. The edge lies 0.032 Å⁻¹ from the zone-boundary point k = (0, 0, 1), where time reversal makes them meet, and under 1 meV higher than the band there. Near that point they have no splitting that is linear in k, or one with a coefficient under 0.05 eV Å. The fit gives about 0.023, which is too small to be resolved here.", "Spins at the conduction edge: the band's two branches lie within 1 meV of each other. Near Γ they have no splitting that is linear in k, or one with a coefficient under 0.05 eV Å. The fit gives about 0.005, which is too small to be resolved here."]}, "run_times": {"this_property": ["r²SCAN single point, 2 runs (8 atoms): 10 s (45 k-points) and 15 s (192 k-points) on 4 vCPUs (Intel Xeon).", "r²SCAN single point with band energies, 2 runs (8 atoms, 45 k-points): 10 s (bands at 8 k-points) and 17 s (bands at 51 k-points) on 4 vCPUs (Intel Xeon).", "r²SCAN+SOC single point with band energies (8 atoms, 45 k-points, with a search for the band edges over many further k-points): 27 s on 16 vCPUs (AMD EPYC).", "Together these used 11 vCPU-minutes."]}}